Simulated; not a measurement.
{"formula": "La2Se3", "space_group": "R-3c", "property": "electric field gradients and quadrupole couplings", "method": {"name": "r²SCAN+rVV10", "program": "dft", "known_error": "In our tests on 74 crystals, 83 quadrupole couplings of various elements lay typically 10% from the measured ones, and within 25% four times in five, though small ones can be far off."}, "notes": ["The gradients are for atoms at rest. Vzz is the tensor's principal value of largest size. A coupling is the size of eQVzz/h, for the isotope's tabulated quadrupole moment Q (Stone, IAEA, INDC(NDS)-0833, 2021).", "The remaining notes are on the crystal's structure and ground state.", "The gap in r²SCAN+rVV10 is typically 20 to 30% too narrow, by our tests."], "caution": "The crystal's structure or ground state is in some doubt; see the notes after the results.", "values": {"sites": {"La": {"Vzz_1e21_V_per_m2": 3.19, "asymmetry": 0.0, "Vzz_axis": "along c", "isotope": "139La", "quadrupole_coupling_size_MHz": 15.9, "highest_NQR_line_MHz": 3.41}, "Se": {"Vzz_1e21_V_per_m2": -2.59, "asymmetry": 0.09}}}, "structure": {"cell": {"a": 7.622, "c": 19.794}, "sites": [["La", "12c", 0, 0, 0.1457], ["Se", "18e", 0.2946, 0, 0.25]], "relaxed_in": "r²SCAN+rVV10", "starting_structure": "a calculated one from the Alexandria database"}, "ground_state": {"method": "r²SCAN+rVV10", "program": "dft", "energy_above_hull_meV_per_atom": 110, "magnetic_order": "none"}, "notes_on_the_results": {"notes": ["The remaining notes are on the crystal's structure and ground state.", "The crystal lies 110 meV per atom above another structure of this formula, one built by analogy with a form of Pm₂Se₃, in space group Pnma."]}, "run_times": {"this_property": ["r²SCAN+rVV10 single point with electric field gradients (10 atoms, 5×5×5 k-mesh): 34 s on 4 vCPUs (Intel Xeon)."]}}